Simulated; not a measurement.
{"formula": "Li2CdGeS4", "space_group": "Pmn2_1", "property": "Pockels effect", "method": {"name": "r²SCAN perturbation theory for χ⁽²⁾, the Raman tensors, the Born charges and the vibrations at Γ, in a clamped cell at 0 K and at low optical frequency", "program": "The DFT code, with our own scripts for combining those by Veithen, Gonze and Ghosez's formula", "known_error": "In our tests on ten bulk crystals with gaps over 1.5 eV in r²SCAN, a main entry was typically 16% from the measured one and 0.6 to 1.3 times it, but three or four times off against films of AlN and GaN, and other entries were rougher."}, "notes": ["r is in Voigt's notation, with x, y and z along a, b and c. Symmetry gives the entries that aren't listed, and all change sign in the inverted crystal.", "Each largest value is over all polarisations of the light and directions of the field. The field's sense, which isn't given, is the one that makes r positive, and its parts' signs follow that.", "A field E changes the refractive index n by −n³rE/2.", "The remaining notes are on the crystal's structure and ground state.", "The gap in r²SCAN is typically 20 to 30% too narrow, by our tests."], "values": {"largest_r_pm_per_V": 1.97, "largest_n3r_pm_per_V": 19.5, "largest_n3r_over_the_permittivity_along_the_field_pm_per_V": 2.54, "of_the_largest_r": {"light_polarised": "along c", "field": "along c", "electrons_part_pm_per_V": 2.01, "ions_part_pm_per_V": -0.04, "clamped_permittivity_along_the_field": 7.7, "vibrations_that_give_most": [{"frequency_cm-1": 167, "part_pm_per_V": 0.44, "kinetic_energy": "55% on S, 30% on Ge and 12% on Li"}, {"frequency_cm-1": 394, "part_pm_per_V": -0.34, "kinetic_energy": "47% on Li and 43% on S"}, {"frequency_cm-1": 364, "part_pm_per_V": -0.32, "kinetic_energy": "88% on S and 10% on Li"}]}, "r_pm_per_V": {"r33": -1.97, "r23": 1.36, "r51": 1.02, "r42": 0.86, "r13": 0.81}, "electrons_parts_pm_per_V": {"r33": -2.01, "r23": 1.07, "r51": 0.76, "r42": 0.99, "r13": 0.74}, "ions_parts_pm_per_V": {"r33": 0.04, "r23": 0.29, "r51": 0.25, "r42": -0.13, "r13": 0.07}, "refractive_indices_for_light_polarised": {"along a": 2.181, "along b": 2.064, "along c": 2.148}}, "structure": {"cell": {"a": 7.775, "b": 6.856, "c": 6.403}, "sites": [["Li", "4b", 0.2462, 0.1703, 0], ["Cd", "2a", 0, 0.3513, 0.4987], ["Ge", "2a", 0, 0.6738, 1.001], ["S", "2a", 0, 0.365, 0.8981], ["S", "2a", 0, 0.6926, 0.3473], ["S", "4b", 0.2289, 0.8319, 0.8797]], "relaxed_in": "r²SCAN", "starting_structure": "a measured one from the Crystallography Open Database"}, "ground_state": {"method": "r²SCAN", "program": "dft", "energy_above_hull_meV_per_atom": 0, "magnetic_order": "none"}, "notes_on_the_results": {"notes": ["The electrons' response keeps r²SCAN's own gap, which is about 2.8 eV on its k-mesh, though a mesh can miss the band edges. The cell is clamped, as above its acoustic resonances, so the part that a piezoelectric strain adds is left out.", "The product n³r is largest for about the same light and field as r.", "The ratio of n³r to the clamped permittivity along the field is largest for about the same light and field as r."]}, "run_times": {"this_property": ["r²SCAN DFPT Raman tensors and χ⁽²⁾ with their ground state (16 atoms, 48 k-points, 5×5×5 k-mesh for the density and further k-points of its own for the field's response): 6.1 min on 16 vCPUs (Intel Xeon).", "r²SCAN DFPT Γ-point phonons, permittivity and Born charges with their ground state (16 atoms, 48 k-points, further k-points of its own for the field's response): 61 s on 16 vCPUs (AMD EPYC).", "Together these used 1.9 vCPU-hours."]}}